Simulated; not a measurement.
{"material": "amorphous SiO₂/largely crystalline HfO₂ with an oxide layer of 75% Lu and 25% Sr", "family": "dipole layers between amorphous silica and largely crystalline hafnia", "design": {"dopant": "Lu", "codopant": "Sr", "share": 25}, "added_cations_1e14_per_cm2": {"Lu": 5.44, "Sr": 1.81}, "method": "Learned potentials made this structure. NEP89 quenched the two films, and PET-MAD relaxed them, and then, with every mass set to 25 u, melted the middle of the stack at 5000 K, held it at 3200 K for 4.5 ps, cooled it to 1400 K in 9 ps and then to 100 K, and relaxed it. r²SCAN at 500 eV (PAW, Γ point, dipole correction) then relaxed it for up to 12 steps, towards 0.12 eV/Å. Atoms tagged 0 stayed where the potentials put them, and those tagged 2 moved as one body. The undoped stacks' and crystalline oxides' values were calculated beforehand in the DFT code, with the same PAW files. A threshold shift is the vacuum step of a blank, which is the same stack with a layer of HfO₂, less this stack's.", "check_against_measurements": "This method missed its check: for six elements, differences between mean shifts were 0.32 V off, where 0.25 was allowed and predicting no change gives 0.44. That supports a large change's direction, and not its size. The other quantities are unchecked. No measured shift was compared for Lu. Measured with Sr alone, in other stacks: the most negative of five caps of unknown dose (Kirsch et al., Applied Physics Letters, 2008), whose shifts were 0.25 to 0.6 V in size (Sivasubramani et al., VLSI Symposium 2007).", "limits": "There is no silicon channel, gate metal or fixed charge, and the layer was put at the interface by hand. The potentials have no explicit long-range electrostatics. PET-MAD's energies favour large dipoles more than r²SCAN's do, so it probably exaggerates differences between layers. The slab's free faces can set its gap. The melt's height is fixed by an assumed volume for each oxide, which the added thickness mostly repeats.", "note": "This is one small glass. Its step scatters from glass to glass by 0.6 to 1.2 V, depending on the layer, so only the mean of many is a prediction. A state's shares are as the DFT code divides it among the atoms, and another division would give other shares.", "zero_of_the_shifts": "The blank only adds HfO₂ to HfO₂, which should shift nothing, yet its vacuum step lies 0.26 ± 0.05 V from that of the stack with no layer, for an unknown cause. So the zero of these shifts is unsure by about that much, and those from the blank were mostly more negative than the measured ones.", "threshold_shift_of_all_cells_V": {"mean": -0.418, "standard_error": 0.079, "cells": 126, "mean_from_the_stack_with_no_layer": -0.154}, "r2SCAN": {"vacuum_step_hafnia_less_silica_eV": -0.252, "slab_gap_eV": 4.034, "highest_filled_state_shares": {"O": 0.94, "Si": 0.0, "Hf": 0.04, "Lu": 0.02, "Sr": 0.0}, "lowest_empty_state_shares": {"O": 0.66, "Si": 0.23, "Hf": 0.06, "Lu": 0.04, "Sr": 0.01}, "threshold_shift_V": -0.724, "largest_force_left_eV_per_angstrom": 1.137, "dopants": {"Lu": {"effective_coordination_number": 5.36, "oxygen_bond_angstrom": 2.205, "share_of_its_oxygens_on_Si": 0.27, "share_of_its_oxygens_on_Hf": 0.81}, "Sr": {"effective_coordination_number": 5.72, "oxygen_bond_angstrom": 2.492, "share_of_its_oxygens_on_Si": 0.33, "share_of_its_oxygens_on_Hf": 0.83}}, "Si_O_Si_bridges": 44, "oxygens_on_one_Si": 8, "O_O_bonds": 0}, "structure_from_the_learned_potentials": {"cell_angstrom": [10.5, 10.5, 29.0], "elements": "O O O O O O Si O Si Si Si O O O O O Si Si Si O O O O O O Si Si Si O O O Si O O O O Si O O O O Si O O O O Si Si O O Si Si O O Si O O O O O Si Si Si Si O O O Si O O O Si O O Hf O O Hf O Hf O O O Hf O Hf O O O O Hf O Hf Hf Hf Hf O O O O O O Hf O O O Hf O Hf O O O O Hf O O Hf Hf O O O Hf O O Hf O Hf O O O Hf Hf O O O Hf Hf O O O O Hf O O Lu O Lu O Lu O O O O O Lu O Sr Lu Sr O O Lu O", "tags": "1011100110110100010100100110001000010111100100001000111100111110010101012111221222212211122121112112112221111211222212122112211221112212211122211111111111111111111", "positions_angstrom": [[7.842, 2.637, 9.678], [5.072, 6.774, 6.429], [5.839, 5.705, 9.648], [8.152, 3.89, 11.869], [1.75, 8.176, 11.71], [7.881, 7.636, 6.092], [1.552, 8.604, 6.434], [4.92, 10.266, 13.777], [4.309, 5.246, 9.712], [4.148, 9.952, 6.267], [9.33, 10.414, 10.846], [3.538, 6.339, 10.694], [2.979, 3.093, 6.336], [0.462, 2.466, 13.963], [3.766, 5.393, 8.159], [9.77, 1.144, 8.523], [4.413, 2.364, 6.568], [4.188, 1.225, 13.962], [8.202, 1.289, 8.927], [3.943, 2.134, 12.629], [1.189, 4.68, 7.918], [5.832, 3.13, 6.26], [1.17, 0.046, 12.742], [2.469, 7.542, 7.299], [9.342, 5.638, 5.37], [1.973, 6.602, 11.144], [1.079, 0.994, 14.065], [9.357, 4.074, 5.817], [6.7, 7.83, 8.283], [0.802, 9.751, 7.298], [1.163, 6.617, 9.749], [0.252, 5.694, 8.779], [4.373, 0.968, 5.719], [9.897, 6.681, 7.778], [2.63, 5.498, 5.836], [7.98, 6.554, 10.602], [3.447, 0.871, 8.721], [8.887, 1.316, 11.673], [0.295, 10.181, 10.055], [4.248, 3.732, 10.406], [9.552, 5.589, 12.693], [7.42, 2.819, 6.539], [1.883, 1.278, 8.537], [0.222, 8.374, 13.917], [0.444, 3.66, 5.729], [4.423, 2.023, 8.156], [1.805, 4.212, 6.461], [0.62, 0.262, 8.537], [6.171, 2.08, 11.504], [3.784, 10.035, 7.859], [9.432, 7.019, 6.238], [6.34, 7.835, 6.706], [2.654, 1.154, 14.612], [9.829, 4.924, 9.93], [6.603, 7.15, 9.848], [1.687, 5.653, 12.371], [8.34, 2.939, 5.131], [7.462, 1.465, 7.473], [5.151, 1.984, 15.078], [3.915, 1.006, 10.302], [4.572, 2.284, 11.13], [8.894, 5.345, 11.228], [9.928, 9.244, 15.161], [3.541, 6.37, 6.884], [8.438, 3.956, 7.215], [8.045, 10.408, 9.804], [2.795, 9.296, 5.561], [7.73, 2.449, 11.269], [5.598, 9.187, 6.141], [9.556, 9.204, 11.885], [0.24, 7.899, 5.695], [0.593, 9.048, 12.456], [7.808, 3.119, 21.85], [2.929, 5.365, 15.356], [2.374, 6.624, 19.677], [10.201, 8.236, 16.353], [7.807, 10.12, 21.851], [3.969, 1.365, 22.348], [5.689, 6.93, 13.825], [1.303, 6.614, 23.443], [7.851, 1.367, 23.808], [10.335, 6.616, 22.049], [10.334, 3.116, 22.051], [4.921, 1.401, 18.535], [2.598, 4.865, 23.819], [1.304, 3.114, 23.443], [0.874, 10.144, 18.227], [3.596, 10.348, 18.213], [6.113, 0.027, 17.586], [7.851, 4.867, 23.806], [6.558, 3.114, 23.438], [0.015, 4.868, 15.303], [9.221, 4.866, 22.335], [7.632, 3.136, 19.65], [2.271, 3.123, 19.748], [7.617, 10.109, 19.669], [0.157, 1.365, 23.864], [6.439, 1.366, 19.87], [5.573, 5.127, 16.387], [5.411, 1.364, 23.869], [3.644, 3.08, 18.104], [8.997, 8.454, 20.167], [1.304, 10.114, 23.444], [0.157, 4.866, 23.865], [2.557, 6.618, 21.862], [3.723, 1.44, 20.219], [9.323, 3.906, 14.079], [3.737, 4.832, 20.121], [2.273, 10.1, 19.76], [10.334, 10.114, 22.052], [3.678, 8.387, 20.146], [1.159, 1.385, 20.062], [5.082, 10.115, 22.056], [6.558, 6.614, 23.437], [2.598, 1.368, 23.82], [5.41, 8.364, 23.868], [4.847, 4.752, 18.295], [9.221, 1.365, 22.336], [8.967, 1.384, 20.205], [2.556, 3.119, 21.86], [7.808, 6.619, 21.85], [6.628, 3.309, 15.766], [1.233, 4.845, 19.927], [2.599, 8.367, 23.817], [3.97, 8.364, 22.346], [3.172, 7.717, 14.186], [4.465, 6.678, 15.334], [5.411, 4.865, 23.868], [7.85, 8.366, 23.805], [8.931, 4.768, 20.18], [10.226, 1.331, 18.599], [10.278, 8.327, 18.44], [0.156, 8.364, 23.865], [5.082, 3.115, 22.056], [8.857, 6.657, 18.057], [6.558, 10.114, 23.438], [9.222, 8.365, 22.335], [8.111, 2.311, 14.967], [6.427, 4.869, 19.46], [6.49, 8.452, 19.435], [5.082, 6.614, 22.054], [3.969, 4.864, 22.347], [2.556, 10.121, 21.861], [1.196, 8.342, 19.974], [1.387, 6.362, 14.306], [6.211, 2.941, 17.756], [6.423, 10.129, 15.533], [3.921, 6.579, 18.092], [7.636, 6.648, 19.758], [8.906, 2.989, 18.144], [5.837, 8.117, 10.864], [0.215, 0.172, 15.186], [5.589, 8.237, 16.214], [1.025, 6.662, 18.148], [4.827, 8.605, 18.228], [8.89, 10.198, 18.166], [2.04, 3.316, 15.921], [4.681, 8.258, 12.633], [7.893, 6.91, 15.758], [8.318, 9.354, 14.969], [0.96, 2.959, 18.055], [10.221, 4.883, 18.4], [7.705, 4.759, 14.892]]}, "structure_after_r2SCAN": {"cell_angstrom": [10.5, 10.5, 29.0], "elements": "O O O O O O Si O Si Si Si O O O O O Si Si Si O O O O O O Si Si Si O O O Si O O O O Si O O O O Si O O O O Si Si O O Si Si O O Si O O O O O Si Si Si Si O O O Si O O O Si O O Hf O O Hf O Hf O O O Hf O Hf O O O O Hf O Hf Hf Hf Hf O O O O O O Hf O O O Hf O Hf O O O O Hf O O Hf Hf O O O Hf O O Hf O Hf O O O Hf Hf O O O Hf Hf O O O O Hf O O Lu O Lu O Lu O O O O O Lu O Sr Lu Sr O O Lu O", "tags": "1011100110110100010100100110001000010111100100001000111100111110010101012111221222212211122121112112112221111211222212122112211221112212211122211111111111111111111", "positions_angstrom": [[7.853, 2.636, 9.67], [5.072, 6.774, 6.429], [5.824, 5.73, 9.651], [8.191, 3.917, 11.796], [2.018, 8.386, 11.38], [7.881, 7.636, 6.092], [1.552, 8.604, 6.434], [4.976, 10.326, 13.449], [4.309, 5.242, 9.708], [4.148, 9.952, 6.267], [9.268, 10.37, 10.779], [3.506, 6.262, 10.712], [2.979, 3.093, 6.336], [0.645, 2.64, 13.566], [3.766, 5.393, 8.159], [9.77, 1.144, 8.523], [4.413, 2.364, 6.568], [4.272, 1.248, 13.816], [8.202, 1.289, 8.927], [3.986, 2.278, 12.573], [1.189, 4.68, 7.918], [5.832, 3.13, 6.26], [1.246, 0.28, 12.326], [2.469, 7.542, 7.299], [9.342, 5.638, 5.37], [1.981, 6.705, 11.143], [1.184, 1.14, 13.706], [9.357, 4.074, 5.817], [6.7, 7.83, 8.283], [0.802, 9.751, 7.298], [1.144, 6.614, 9.758], [0.252, 5.694, 8.779], [4.373, 0.968, 5.719], [9.897, 6.681, 7.778], [2.63, 5.498, 5.836], [7.955, 6.617, 10.52], [3.447, 0.871, 8.721], [8.888, 1.268, 11.595], [0.291, 10.13, 10.014], [4.274, 3.715, 10.326], [9.425, 5.754, 12.604], [7.42, 2.819, 6.539], [1.883, 1.278, 8.537], [0.537, 8.652, 13.546], [0.444, 3.66, 5.729], [4.423, 2.023, 8.156], [1.805, 4.212, 6.461], [0.62, 0.262, 8.537], [6.196, 2.072, 11.459], [3.784, 10.035, 7.859], [9.432, 7.019, 6.238], [6.34, 7.835, 6.706], [2.711, 1.131, 14.37], [9.796, 4.932, 9.887], [6.567, 7.184, 9.816], [1.564, 6.073, 12.503], [8.34, 2.939, 5.131], [7.462, 1.465, 7.473], [5.281, 1.871, 14.952], [3.934, 1.0, 10.294], [4.608, 2.303, 11.078], [8.837, 5.403, 11.141], [10.012, 9.452, 14.616], [3.541, 6.37, 6.884], [8.438, 3.956, 7.215], [8.012, 10.369, 9.725], [2.795, 9.296, 5.561], [7.755, 2.452, 11.27], [5.598, 9.187, 6.141], [9.616, 9.132, 11.725], [0.24, 7.899, 5.695], [0.775, 9.235, 12.04], [7.757, 3.243, 21.143], [3.035, 5.501, 15.093], [2.355, 6.747, 18.936], [10.214, 8.312, 15.71], [7.756, 10.244, 21.144], [3.918, 1.489, 21.641], [5.686, 6.97, 13.406], [1.253, 6.738, 22.736], [7.801, 1.491, 23.101], [10.285, 6.74, 21.342], [10.284, 3.24, 21.344], [4.862, 1.494, 17.974], [2.548, 4.989, 23.112], [1.253, 3.238, 22.736], [0.837, 10.243, 17.546], [3.575, 10.441, 17.542], [6.187, 0.101, 17.187], [7.8, 4.991, 23.099], [6.508, 3.238, 22.73], [0.231, 4.926, 15.142], [9.17, 4.989, 21.628], [7.574, 3.26, 19.015], [2.144, 3.244, 19.063], [7.549, 10.251, 18.975], [0.107, 1.489, 23.156], [6.358, 1.463, 19.348], [5.646, 5.012, 15.794], [5.361, 1.488, 23.162], [3.564, 3.169, 17.502], [8.974, 8.603, 19.467], [1.254, 10.238, 22.736], [0.106, 4.99, 23.158], [2.507, 6.742, 21.154], [3.611, 1.53, 19.55], [9.519, 4.025, 13.824], [3.656, 4.975, 19.439], [2.226, 10.207, 19.065], [10.283, 10.238, 21.345], [3.616, 8.495, 19.451], [1.073, 1.486, 19.344], [5.031, 10.239, 21.349], [6.507, 6.738, 22.73], [2.548, 1.492, 23.113], [5.36, 8.488, 23.161], [4.823, 4.82, 17.713], [9.171, 1.489, 21.629], [8.915, 1.539, 19.438], [2.506, 3.243, 21.153], [7.758, 6.743, 21.143], [6.978, 3.35, 15.568], [1.175, 5.015, 19.076], [2.548, 8.491, 23.11], [3.92, 8.488, 21.639], [3.278, 7.948, 14.178], [4.602, 6.726, 15.029], [5.36, 4.988, 23.161], [7.8, 8.49, 23.098], [8.918, 4.829, 19.403], [10.178, 1.409, 17.843], [10.23, 8.456, 17.793], [0.106, 8.488, 23.158], [5.032, 3.239, 21.349], [8.875, 6.825, 17.35], [6.508, 10.238, 22.731], [9.171, 8.489, 21.628], [8.116, 2.415, 14.16], [6.385, 5.036, 18.871], [6.444, 8.552, 18.943], [5.032, 6.738, 21.347], [3.918, 4.988, 21.64], [2.506, 10.245, 21.154], [1.146, 8.408, 19.28], [1.43, 6.776, 14.61], [6.11, 3.047, 17.4], [6.566, 10.266, 15.119], [4.061, 6.71, 17.393], [7.645, 6.767, 19.059], [8.648, 3.06, 17.236], [5.792, 8.23, 10.717], [0.221, 0.405, 14.801], [5.867, 8.325, 15.744], [1.143, 6.856, 17.271], [4.86, 8.733, 17.652], [8.846, 10.267, 17.413], [2.225, 3.437, 15.402], [4.532, 8.366, 12.41], [7.947, 7.151, 14.91], [8.431, 9.586, 14.327], [0.834, 3.037, 17.354], [10.182, 5.02, 17.467], [8.184, 4.84, 15.1]]}, "run_times": ["melt and quench of 2 cells with the learned potential PET-MAD, 64 runs (163 atoms): 2,035 to 5,457 s each on 4 vCPUs (AMD EPYC, Intel Xeon).", "r²SCAN relaxation, 127 runs (163 atoms): 138 to 1,285 s each on 16 vCPUs (AMD EPYC, Intel Xeon).", "HSE06 single point, 4 runs (163 atoms): 678 to 1,212 s each on 16 vCPUs (Intel Xeon)."]}